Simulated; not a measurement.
{"formula": "Ni7Zn6Ge2", "space_group": "Fd-3m", "property": "electric field gradients and quadrupole couplings", "method": {"name": "r²SCAN", "program": "our DFT code", "known_error": "In our tests on 74 crystals, 83 quadrupole couplings of various elements lay typically 10% from the measured ones, and within 25% four times in five, though small ones can be far off."}, "notes": ["The gradients are for atoms at rest. Vzz is the tensor's principal value of largest size. A coupling is the size of eQVzz/h, for the isotope's tabulated quadrupole moment Q (Stone, IAEA, INDC(NDS)-0833, 2021). A site's number counts its element's sites in the structure's order."], "caution": "Some of these results are doubtful; see the notes after them.", "structure": {"origin_choice": 2, "cell": {"a": 11.364}, "sites": [["Ni", "8a", 0.125, 0.125, 0.125], ["Ni", "48f", 0.3754, 0.125, 0.125], ["Zn", "16c", 0, 0, 0], ["Zn", "32e", 0.2511, 0.2511, 0.2511], ["Ge", "16d", 0.5, 0.5, 0.5]], "relaxed_in": "r²SCAN", "starting_structure": "a calculated one from the Materials Project"}, "values": {"sites": {"Ni1": {"Vzz_1e21_V_per_m2": 0.0}, "Ni2": {"Vzz_1e21_V_per_m2": -1.77, "asymmetry": 0.03, "isotope": "61Ni", "quadrupole_coupling_size_MHz": 6.93, "highest_NQR_line_MHz": 3.46}, "Zn1": {"Vzz_1e21_V_per_m2": -0.67, "asymmetry": 0.0, "Vzz_axis": "along ⟨111⟩ (towards a neighbouring Ni)", "isotope": "67Zn", "quadrupole_coupling_size_MHz": 1.97, "highest_NQR_line_MHz": 0.592}, "Zn2": {"Vzz_1e21_V_per_m2": 2.87, "asymmetry": 0.0, "Vzz_axis": "along ⟨111⟩ (towards a neighbouring Ni)", "isotope": "67Zn", "quadrupole_coupling_size_MHz": 8.48, "highest_NQR_line_MHz": 2.54}, "Ge": {"Vzz_1e21_V_per_m2": 9.52, "asymmetry": 0.0, "isotope": "73Ge", "quadrupole_coupling_size_MHz": 45.1, "highest_NQR_line_MHz": 7.52}}}, "ground_state": {"method": "r²SCAN", "program": "our DFT code", "energy_above_hull_meV_per_atom": 22, "magnetic_order": "none"}, "notes_on_the_results": {"notes": ["The gradient at Ni2 is less sure than the known error says. In our repeats of gradients over 0.3 × 10²¹ V/m² that passed our other checks, our DFT code's and VASP's sizes differed by over a quarter at 17 of 48 sites of Ni and 12 of 44 of Ir, against 4% of all others.", "At Ni2 and Ge, a coarser mesh of k-points may change the gradient by up to a quarter, or by 0.04 × 10²¹ V/m² where it is small."]}, "run_times": {"this_property": ["Our DFT code, r²SCAN single point with electric field gradients (30 atoms, 7×7×7 k-mesh): 17 s on 16 vCPUs (AMD EPYC).", "Our DFT code, r²SCAN single point with electric field gradients (30 atoms, 5×5×5 k-mesh): 17 s on 4 vCPUs (AMD EPYC).", "Together these used 5.7 vCPU-minutes."]}}